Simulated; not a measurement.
{"material": "amorphous SiO₂/largely crystalline HfO₂ with an oxide layer of 75% La and 25% Sn", "family": "dipole layers between amorphous silica and largely crystalline hafnia", "design": {"dopant": "Sn", "codopant": "La", "share": 75}, "added_cations_1e14_per_cm2": {"La": 5.44, "Sn": 1.81}, "method": "Learned potentials made this structure. NEP89 quenched the two films, and PET-MAD relaxed them, and then, with every mass set to 25 u, melted the middle of the stack at 5000 K, held it at 3200 K for 4.5 ps, cooled it to 1400 K in 9 ps and then to 100 K, and relaxed it. r²SCAN at 500 eV (PAW, Γ point, dipole correction) then relaxed it for up to 12 steps, towards 0.12 eV/Å. Atoms tagged 0 stayed where the potentials put them, and those tagged 2 moved as one body. The undoped stacks' and crystalline oxides' values were calculated beforehand in the DFT code, with the same PAW files. A threshold shift is the vacuum step of a blank, which is the same stack with a layer of HfO₂, less this stack's.", "check_against_measurements": "This method missed its check: for six elements, differences between mean shifts were 0.32 V off, where 0.25 was allowed and predicting no change gives 0.44. That supports a large change's direction, and not its size. The other quantities are unchecked. No measured shift was compared for Sn.", "limits": "There is no silicon channel, gate metal or fixed charge, and the layer was put at the interface by hand. The potentials have no explicit long-range electrostatics. PET-MAD's energies favour large dipoles more than r²SCAN's do, so it probably exaggerates differences between layers. The slab's free faces can set its gap. The melt's height is fixed by an assumed volume for each oxide, which the added thickness mostly repeats.", "note": "This is one small glass. Its step scatters from glass to glass by 0.6 to 1.2 V, depending on the layer, so only the mean of many is a prediction. A state's shares are as the DFT code divides it among the atoms, and another division would give other shares.", "zero_of_the_shifts": "The blank only adds HfO₂ to HfO₂, which should shift nothing, yet its vacuum step lies 0.26 ± 0.05 V from that of the stack with no layer, for an unknown cause. So the zero of these shifts is unsure by about that much, and those from the blank were mostly more negative than the measured ones.", "threshold_shift_of_all_cells_V": {"mean": -0.511, "standard_error": 0.065, "cells": 123, "mean_from_the_stack_with_no_layer": -0.237}, "r2SCAN": {"vacuum_step_hafnia_less_silica_eV": -0.882, "slab_gap_eV": 2.865, "highest_filled_state_shares": {"Si": 0.0, "O": 0.95, "Hf": 0.02, "Sn": 0.01, "La": 0.02}, "lowest_empty_state_shares": {"Si": 0.04, "O": 0.6, "Hf": 0.01, "Sn": 0.32, "La": 0.02}, "threshold_shift_V": -0.662, "largest_force_left_eV_per_angstrom": 0.115, "dopants": {"La": {"effective_coordination_number": 5.53, "oxygen_bond_angstrom": 2.423, "share_of_its_oxygens_on_Si": 0.29, "share_of_its_oxygens_on_Hf": 0.67}, "Sn": {"effective_coordination_number": 4.65, "oxygen_bond_angstrom": 2.009, "share_of_its_oxygens_on_Si": 0.3, "share_of_its_oxygens_on_Hf": 0.6}}, "Si_O_Si_bridges": 44, "oxygens_on_one_Si": 8, "O_O_bonds": 0}, "structure_from_the_learned_potentials": {"cell_angstrom": [10.5, 10.5, 29.0], "elements": "Si O Si Si Si O O O O Si O O Si O O O O O Si O O Si O O Si Si O Si O Si O O O O Si O O Si O Si O O O Si Si O Si Si Si O Si O O O Si O O O O O O O O Si O O O O O Si O O Hf O Hf O O O O O O Hf O O O Hf Hf O Hf O O Hf Hf Hf O O Hf O Hf O O Hf Hf Hf O Hf O O O Hf O O Hf Hf Hf O O O O O O Hf O O Hf O O O O O O O O O O Hf O O Hf Hf O O O O O O Sn O La Sn O O La O La La La O O O O O La O O", "tags": "000010011100010000011100110110011101101110000110110000111001101111001000221212122212212122222111211121122122221122122121122111222221111112111111111111111111111111111", "positions_angstrom": [[8.664, 9.329, 6.051], [10.185, 8.838, 5.99], [7.684, 6.596, 5.904], [7.259, 2.282, 8.33], [7.608, 7.983, 11.503], [2.057, 10.131, 5.972], [5.978, 1.662, 7.536], [1.19, 4.36, 12.418], [4.854, 5.055, 12.916], [2.792, 2.381, 8.909], [9.453, 3.037, 5.057], [3.985, 9.291, 7.447], [4.941, 5.082, 6.077], [10.29, 0.768, 10.055], [10.035, 4.465, 7.306], [1.264, 8.725, 8.036], [8.048, 9.364, 7.571], [1.68, 3.224, 8.103], [7.469, 8.053, 8.37], [4.257, 9.733, 12.816], [3.229, 7.702, 9.358], [1.248, 0.694, 10.807], [6.226, 5.941, 5.561], [8.746, 0.332, 5.44], [5.267, 4.382, 9.01], [6.001, 5.242, 11.832], [8.416, 2.32, 7.214], [9.14, 1.756, 10.577], [4.126, 3.24, 9.199], [5.539, 1.998, 5.99], [4.389, 0.881, 5.72], [9.71, 5.764, 11.673], [0.747, 7.618, 10.536], [7.836, 1.571, 9.668], [3.386, 0.126, 6.761], [2.191, 1.92, 10.353], [0.737, 4.973, 9.761], [2.026, 5.938, 5.924], [6.706, 9.236, 11.949], [5.265, 9.965, 11.598], [6.747, 3.731, 8.818], [6.88, 1.986, 5.067], [7.811, 8.13, 5.302], [4.512, 8.522, 8.748], [0.859, 4.606, 8.22], [8.665, 1.3, 12.145], [10.019, 1.231, 13.29], [1.22, 8.806, 6.414], [0.173, 4.506, 11.202], [5.359, 5.311, 10.319], [9.922, 4.499, 5.677], [8.8, 5.603, 5.282], [1.813, 5.718, 7.525], [5.887, 7.891, 8.23], [10.412, 7.256, 11.902], [9.718, 3.228, 10.814], [6.906, 6.601, 11.977], [4.932, 5.23, 7.68], [3.539, 5.602, 5.459], [1.95, 9.825, 10.374], [0.823, 0.873, 12.381], [0.9, 5.006, 5.161], [4.914, 9.495, 10.051], [1.763, 8.422, 9.553], [7.9, 8.022, 9.903], [9.089, 8.187, 12.161], [4.967, 3.49, 5.766], [1.839, 7.519, 5.671], [0.761, 7.164, 13.264], [8.409, 1.913, 5.643], [7.998, 6.759, 7.518], [3.024, 1.074, 8.005], [6.186, 5.241, 22.417], [7.298, 3.492, 22.127], [4.394, 10.267, 19.803], [10.019, 10.489, 21.929], [3.97, 1.784, 15.73], [7.628, 1.742, 23.941], [9.212, 2.024, 18.758], [4.819, 1.739, 23.893], [10.018, 3.484, 21.925], [3.522, 10.489, 23.516], [3.316, 8.531, 19.908], [2.049, 10.488, 22.124], [7.299, 10.494, 22.127], [2.065, 8.686, 18.198], [0.934, 1.738, 22.406], [5.795, 5.161, 20.33], [0.936, 8.739, 22.409], [2.377, 8.74, 23.938], [2.377, 1.741, 23.932], [8.774, 3.489, 23.514], [0.936, 5.238, 22.407], [10.368, 3.562, 19.627], [5.851, 0.05, 18.426], [9.036, 5.077, 19.063], [6.187, 8.743, 22.415], [3.386, 5.193, 19.418], [10.101, 6.848, 19.718], [8.208, 10.193, 19.569], [4.77, 10.492, 21.933], [4.72, 6.836, 19.71], [5.29, 3.243, 16.129], [8.773, 10.491, 23.516], [7.63, 5.24, 23.943], [2.261, 5.389, 17.459], [10.071, 1.74, 23.885], [4.82, 5.24, 23.892], [2.048, 6.989, 22.125], [6.183, 1.742, 22.416], [5.912, 8.633, 20.139], [0.947, 6.878, 18.168], [3.522, 6.988, 23.517], [3.52, 3.489, 23.516], [10.124, 0.112, 19.73], [10.016, 6.988, 21.925], [4.82, 8.738, 23.888], [9.715, 0.148, 14.42], [2.377, 5.239, 23.938], [3.872, 4.918, 16.12], [4.132, 7.378, 14.761], [8.776, 6.989, 23.517], [7.63, 8.745, 23.942], [0.712, 1.755, 20.3], [4.485, 3.546, 19.888], [1.25, 3.724, 18.16], [4.769, 6.989, 21.932], [10.072, 5.237, 23.882], [4.769, 3.489, 21.933], [2.049, 3.491, 22.12], [10.072, 8.734, 23.885], [9.06, 4.184, 16.369], [0.504, 8.726, 20.152], [6.854, 2.498, 17.236], [6.129, 2.06, 20.3], [7.056, 8.868, 18.15], [0.726, 5.268, 20.36], [7.298, 6.992, 22.132], [7.247, 1.4, 18.866], [8.117, 5.703, 17.266], [5.624, 1.095, 11.54], [8.727, 7.607, 18.391], [6.452, 5.17, 16.137], [8.917, 6.795, 15.801], [6.687, 2.316, 14.6], [6.221, 6.78, 18.202], [5.115, 6.701, 16.356], [3.574, 7.109, 17.731], [2.54, 1.709, 17.627], [6.734, 2.188, 12.677], [5.882, 8.609, 16.438], [0.642, 10.272, 18.035], [2.835, 5.773, 13.769], [1.336, 5.392, 15.669], [9.938, 5.104, 14.404], [8.772, 1.886, 16.058], [10.015, 8.832, 15.94], [8.248, 10.137, 16.957], [9.896, 2.66, 14.011], [3.424, 10.16, 17.946], [4.469, 3.167, 17.946], [7.049, 3.961, 11.942], [4.008, 9.658, 15.148], [1.883, 8.874, 16.152], [3.523, 1.641, 19.844]]}, "structure_after_r2SCAN": {"cell_angstrom": [10.5, 10.5, 29.0], "elements": "Si O Si Si Si O O O O Si O O Si O O O O O Si O O Si O O Si Si O Si O Si O O O O Si O O Si O Si O O O Si Si O Si Si Si O Si O O O Si O O O O O O O O Si O O O O O Si O O Hf O Hf O O O O O O Hf O O O Hf Hf O Hf O O Hf Hf Hf O O Hf O Hf O O Hf Hf Hf O Hf O O O Hf O O Hf Hf Hf O O O O O O Hf O O Hf O O O O O O O O O O Hf O O Hf Hf O O O O O O Sn O La Sn O O La O La La La O O O O O La O O", "tags": "000010011100010000011100110110011101101110000110110000111001101111001000221212122212212122222111211121122122221122122121122111222221111112111111111111111111111111111", "positions_angstrom": [[8.664, 9.329, 6.051], [10.185, 8.838, 5.99], [7.684, 6.596, 5.904], [7.259, 2.282, 8.33], [7.581, 7.953, 11.498], [2.057, 10.131, 5.972], [5.978, 1.662, 7.536], [1.104, 4.223, 12.306], [4.964, 4.739, 12.849], [2.807, 2.388, 8.897], [9.453, 3.037, 5.057], [3.985, 9.291, 7.447], [4.941, 5.082, 6.077], [10.371, 0.724, 9.913], [10.035, 4.465, 7.306], [1.264, 8.725, 8.036], [8.048, 9.364, 7.571], [1.68, 3.224, 8.103], [7.469, 8.053, 8.37], [4.212, 9.75, 12.661], [3.244, 7.662, 9.346], [1.307, 0.649, 10.716], [6.226, 5.941, 5.561], [8.746, 0.332, 5.44], [5.279, 4.382, 9.001], [6.074, 5.162, 11.793], [8.416, 2.32, 7.214], [9.2, 1.683, 10.438], [4.14, 3.244, 9.182], [5.539, 1.998, 5.99], [4.389, 0.881, 5.72], [9.659, 5.716, 11.565], [0.726, 7.62, 10.512], [7.847, 1.498, 9.607], [3.386, 0.126, 6.761], [2.233, 1.908, 10.337], [0.769, 5.02, 9.739], [2.026, 5.938, 5.924], [6.694, 9.226, 11.91], [5.275, 9.974, 11.51], [6.76, 3.727, 8.82], [6.88, 1.986, 5.067], [7.811, 8.13, 5.302], [4.512, 8.522, 8.748], [0.859, 4.606, 8.22], [8.727, 1.224, 11.984], [10.032, 1.07, 13.134], [1.22, 8.806, 6.414], [0.114, 4.46, 11.094], [5.385, 5.312, 10.304], [9.922, 4.499, 5.677], [8.8, 5.603, 5.282], [1.813, 5.718, 7.525], [5.887, 7.891, 8.23], [10.374, 7.197, 11.85], [9.721, 3.185, 10.6], [6.871, 6.579, 11.997], [4.932, 5.23, 7.68], [3.539, 5.602, 5.459], [2.032, 9.791, 10.316], [0.867, 0.766, 12.275], [0.9, 5.006, 5.161], [4.929, 9.51, 9.983], [1.779, 8.386, 9.536], [7.897, 7.978, 9.901], [9.066, 8.135, 12.149], [4.967, 3.49, 5.766], [1.839, 7.519, 5.671], [0.711, 7.06, 13.205], [8.409, 1.913, 5.643], [7.998, 6.759, 7.518], [3.024, 1.074, 8.005], [6.119, 4.961, 22.056], [7.231, 3.211, 21.765], [4.363, 9.996, 19.448], [9.952, 10.208, 21.568], [3.91, 1.537, 15.42], [7.562, 1.462, 23.579], [9.134, 1.749, 18.42], [4.753, 1.458, 23.531], [9.951, 3.204, 21.563], [3.455, 10.208, 23.154], [3.275, 8.272, 19.577], [1.983, 10.207, 21.762], [7.233, 10.213, 21.766], [2.023, 8.412, 17.876], [0.868, 1.458, 22.044], [5.735, 4.872, 19.954], [0.869, 8.458, 22.047], [2.311, 8.459, 23.577], [2.31, 1.461, 23.57], [8.707, 3.208, 23.152], [0.869, 4.957, 22.046], [10.303, 3.294, 19.281], [5.823, -0.23, 18.074], [8.969, 4.812, 18.787], [6.12, 8.462, 22.054], [3.3, 4.971, 19.15], [10.074, 6.568, 19.386], [8.156, 9.917, 19.241], [4.703, 10.211, 21.571], [4.678, 6.579, 19.367], [5.208, 3.01, 15.819], [8.706, 10.21, 23.154], [7.564, 4.959, 23.581], [2.256, 5.106, 17.171], [10.005, 1.459, 23.524], [4.754, 4.96, 23.53], [1.982, 6.708, 21.763], [6.117, 1.461, 22.055], [5.868, 8.364, 19.799], [0.937, 6.595, 17.844], [3.456, 6.707, 23.155], [3.453, 3.208, 23.154], [10.072, -0.166, 19.373], [9.95, 6.707, 21.564], [4.753, 8.458, 23.527], [9.7, -0.064, 14.191], [2.31, 4.958, 23.576], [3.83, 4.712, 15.748], [4.151, 7.171, 14.403], [8.709, 6.708, 23.155], [7.563, 8.464, 23.581], [0.651, 1.478, 19.932], [4.384, 3.305, 19.55], [1.192, 3.448, 17.817], [4.702, 6.708, 21.571], [10.005, 4.956, 23.52], [4.702, 3.208, 21.572], [1.982, 3.21, 21.759], [10.005, 8.453, 23.523], [8.989, 3.922, 16.167], [0.467, 8.457, 19.798], [6.71, 2.232, 16.981], [6.026, 1.773, 19.962], [7.059, 8.604, 17.811], [0.684, 4.977, 20.006], [7.231, 6.712, 21.771], [7.173, 1.124, 18.575], [8.029, 5.453, 17.016], [5.632, 1.091, 11.375], [8.691, 7.323, 18.102], [6.401, 4.894, 15.84], [8.821, 6.533, 15.54], [6.685, 2.136, 14.368], [6.188, 6.519, 17.869], [5.099, 6.456, 16.001], [3.567, 6.84, 17.399], [2.445, 1.429, 17.324], [6.769, 2.179, 12.462], [5.884, 8.339, 16.106], [0.61, 10.006, 17.685], [2.824, 5.541, 13.551], [1.312, 5.165, 15.396], [9.878, 4.867, 14.24], [8.675, 1.622, 15.83], [10.027, 8.535, 15.555], [8.235, 9.837, 16.631], [9.928, 2.463, 13.902], [3.396, 9.881, 17.602], [4.274, 3.022, 17.59], [7.215, 3.951, 11.8], [4.006, 9.464, 14.958], [1.864, 8.591, 15.842], [3.468, 1.369, 19.475]]}, "run_times": ["melt and quench of 2 cells with the learned potential PET-MAD, 64 runs (165 atoms): 2,073 to 5,273 s each on 4 vCPUs (AMD EPYC, Intel Xeon).", "r²SCAN relaxation, 128 runs (165 atoms): 131 to 2,076 s each on 16 vCPUs (AMD EPYC, Intel Xeon).", "HSE06 single point, 4 runs (165 atoms): 405 to 463 s each on 16 vCPUs (AMD EPYC)."]}